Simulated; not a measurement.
{"formula": "NiGeF6", "space_group": "P-31c", "property": "refractive index and optical absorption", "method": {"name": "r²SCAN+U by independent particles, moved to HSE06's gap, without excitons, local fields, phonons or spin–orbit coupling", "program": "dft", "known_error": "We have no test on magnets, and in our tests on 54 other crystals with direct gaps over 1.2 eV, it missed the refractive index measured below the gap by 3% on average."}, "notes": ["In a magnet one shift for all transitions is crude, and those within an ion's own shell, which colour many such crystals, are missing.", "The onsets share the error of HSE06's gap. In our tests on 44 magnetic insulators of 3d metals, HSE06 missed the measured gap, mostly an edge of absorption, by 0.7 eV on average, and was usually too wide.", "Coordinates of k are in the reciprocal axes of the conventional cell.", "The remaining notes are on the crystal's structure and ground state.", "In our tests on five chlorides and bromides, the gap in r²SCAN with a U was up to 1.5 eV too narrow. We have tested no fluoride, whose gap may be several eV too narrow.", "r²SCAN+U can choose the wrong magnetic order, or give one to a crystal that really has none."], "caution": "The crystal's structure or ground state is in some doubt; see the notes after the results.", "structure": {"cell": {"a": 4.785, "c": 8.95}, "sites": [["Ni", "2c", "1/3", "2/3", 0.25], ["Ge", "2b", 0, 0, 0], ["F", "12i", 0.011, 0.313, 0.1166]], "relaxed_in": "r²SCAN+U (U = 2.4 eV on Ni)", "starting_structure": "a calculated one from the Alexandria database"}, "values": {"refractive_index_at_long_wavelengths": 1.5, "electronic_permittivity": 2.26, "refractive_index_at_589_nm": 1.51, "refractive_index_at_589_nm_by_polarisation": {"across c": 1.51, "along c": 1.52}, "birefringence_at_long_wavelengths": 0.004, "birefringence_at_589_nm": 0.005, "abbe_number": 82, "onset_of_direct_absorption_at_1_per_μm_eV": 6.51, "onset_above_band_gap_eV": 0.17, "onset_of_direct_absorption_at_10_per_μm_eV": 7.81, "direct_absorption_at_589_nm_per_μm": 0, "efficiency_of_an_ideal_solar_cell_0.5_μm_thick_by_direct_absorption_percent": 0.0}, "ground_state": {"method": "r²SCAN+U", "program": "dft", "energy_above_hull_meV_per_atom": 15, "magnetic_order": "antiferromagnetic"}, "notes_on_the_results": {"notes": ["Every transition is moved up by 1.09 eV, which makes the least direct gap 6.36 eV, as in HSE06. That is also its band gap, to within 0.02 eV.", "The transition across r²SCAN+U's least direct gap, at a point near k = (0.33, 0.33, 0.23), is forbidden or nearly so: its Kane energy 2|p|²/m is under 0.01 eV. No transition at that point up to 3.0 eV higher has a mean Kane energy of 1 eV.", "The polarisations' onsets lie close together: their spread, from where one reaches 1 per μm to where all do, is 0.05 eV.", "Up to 13 eV, the mean ε₂, smoothed by 0.1 eV, has peaks of 1.3 at 9.3 eV and 0.98 at 11.5 eV.", "The remaining notes are on the crystal's structure and ground state.", "The crystal lies 15 meV per atom above another structure of this formula, one built by analogy with a form of NiSnF₆, in space group R-3."]}, "run_times": {"this_property": ["HSE06 single point with band energies (16 atoms, 48 k-points, bands at 5 k-points, spin-polarised): 74 s on 16 vCPUs (AMD EPYC).", "r²SCAN+U single point with independent-particle optics, 2 runs (16 atoms, 320 k-points, spin-polarised): 36 s (1 k-point for the optics, 38 empty bands) and 7.0 min (52 empty bands, k·p interpolation between the k-points) on 16 vCPUs (AMD EPYC).", "Together these used 2.3 vCPU-hours."]}}